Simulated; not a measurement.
{"formula": "Pt3Sb2", "space_group": "Ibam", "property": "orbital make-up of the electronic states", "method": {"name": "r²SCAN, with Löwdin's projections of the states", "program": "our DFT code", "known_error": "In our tests on 61 crystals, our DFT code and VASP agreed within 0.05 eV on a centre and 1 point on a share nine times in ten, but another choice of orbitals often changes a share by 10 to 60% of itself, and typically moves a centre by 0.1 eV, or by 0.3 for an early metal's d and 0.7 for a metal's p."}, "notes": ["Our DFT code projects the states on free atoms' orbitals, made orthogonal by Löwdin's method, and our own script averages over energy, so counts and shares are approximate.", "A shell's centre is the mean energy of the middle 80% of its filled states, over all its element's atoms, and its marks are the means around their 10% and 90% points. Its count includes its share of the bonds, so a formally empty shell has one too.", "Energies are from the Fermi level, and states are counted down to −12 eV, or −17 for Sb 5s and Sb 5p. A shell may have gaps between its marks, so its centre is a mean and needn't be a level. Weight in a distant band can pull a mark far out, and the centre too.", "Densities of states are of both spins, and are converged to about 5%, except beside narrow peaks and in dips. Those at the Fermi level are averaged over about 0.1 eV, so beside a steep edge they take in its tail.", "The rest of the states lies in shells that aren't named, such as most elements' outer s, or in no orbital, as between the atoms. Most metals' empty p shells aren't projected on, so their neighbours' counts and shares take in part of that weight.", "These states are calculated without spin–orbit coupling, which would split Pt 5d and Sb 5p.", "The remaining notes are on the crystal's structure and ground state.", "A real form can lie above another if it is made at high pressure or temperature. DFT can also misrank two forms, as r²SCAN puts rutile above anatase, and hcp Co above bcc."], "structure": {"cell": {"a": 6.55, "b": 11.009, "c": 5.356}, "sites": [["Pt", "4a", 0, 0, 0.25], ["Pt", "8j", 0.1284, 0.3897, 0], ["Sb", "8j", 0.2399, 0.1542, 0]], "relaxed_in": "r²SCAN", "starting_structure": "a calculated one from the Materials Project"}, "values": {"filled_shells": {"Pt 5d": {"electrons_per_atom": 9.1, "centre_eV": -3.53, "lower_mark_eV": -5.8, "upper_mark_eV": -1.6}, "Sb 5s": {"electrons_per_atom": 1.7, "centre_eV": -9.92, "lower_mark_eV": -11.9, "upper_mark_eV": -2.4}, "Sb 5p": {"electrons_per_atom": 3.2, "centre_eV": -4.54, "lower_mark_eV": -7.1, "upper_mark_eV": -0.9}}, "states_at_the_fermi_level_per_eV_per_atom": 0.25, "mean_states_per_eV_per_atom_in_ranges_from_the_fermi_level": {"−1.5 to 0 eV": 0.53, "−0.3 to 0 eV": 0.3, "0 to 0.3 eV": 0.28, "0 to 1.5 eV": 0.35}, "shares_at_the_fermi_level_percent": {"Pt 5d": 46, "Sb 5p": 37, "Sb 5s": 7, "the rest": 11}, "states_at_the_fermi_level_per_eV_per_atom_of_its_element": {"Pt 5d": 0.19, "Sb 5s": 0.043, "Sb 5p": 0.23}}, "ground_state": {"method": "r²SCAN", "program": "our DFT code", "energy_above_hull_meV_per_atom": 8, "magnetic_order": "none"}, "notes_on_the_results": {"notes": ["Within 1.5 eV of the Fermi level the density of states, per eV and atom and averaged over about 0.1 eV, is highest (0.76) at the lower end of that range. Within 1.5 eV of the Fermi level it is lowest (0.23) at +0.35 eV.", "The remaining notes are on the crystal's structure and ground state.", "The crystal lies 8 meV per atom above another structure of this formula, one from our own calculations in space group R32."]}, "run_times": {"this_property": ["Our DFT code, r²SCAN single point with density of states (10 atoms, 8×8×8 k-mesh, 14×14×14 k-mesh for the density of states): 36 s on 16 vCPUs (AMD EPYC)."]}}